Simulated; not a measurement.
{"formula": "CsPmCdTe3", "space_group": "Cmcm", "property": "band gap", "method": {"name": "HSE06, without phonons or spin–orbit coupling, but for the values that name the coupling", "program": "our DFT code", "known_error": "In our tests on six semiconductors with 4f electrons in the core, HSE06's gap was narrower than the measured one, mostly an edge of absorption, by 0.35 eV on average and by up to 0.6."}, "notes": ["Real 4f levels can lie within the gap, and absorb light below it.", "Coordinates of k are in the reciprocal axes of the conventional cell.", "The remaining notes are on the crystal's structure and ground state.", "Pm is calculated as trivalent, with its 4f electrons held in the core, so their moment and levels are left out. Its PAW file is pslibrary's, regenerated with an added f projector that was set by agreement with VASP.", "The ground state's values with spin–orbit coupling are our DFT code's without it, plus the changes that VASP finds in r²SCAN, since our DFT code can't add it with our PAW files that hold 4f electrons in the core."], "caution": "The crystal's structure or ground state is in some doubt; see the notes after the results.", "values": {"band_gap_eV": 2.15, "gap_type": "indirect", "valence_top_at": "Γ", "conduction_bottom_at": "zone-boundary point k = (0, 1, 0)", "least_direct_gap_eV": 2.22, "least_direct_gap_at": "Γ", "band_gap_with_spin_orbit_eV": 1.91, "least_direct_gap_with_spin_orbit_eV": 1.98}, "structure": {"cell": {"a": 4.564, "b": 16.717, "c": 11.952}, "sites": [["Cs", "4c", 0, 0.2523, 0.25], ["Pm", "4a", 0, 0, 0], ["Cd", "4c", 0, 0.5401, 0.25], ["Te", "4c", 0, 0.935, 0.25], ["Te", "8f", 0, 0.3727, 0.5501]], "relaxed_in": "r²SCAN+rVV10", "starting_structure": "a guess, made by putting other elements into another crystal's structure, and relaxing or resizing it with learned potentials"}, "ground_state": {"method": "r²SCAN+rVV10", "program": "our DFT code", "energy_above_hull_meV_per_atom": 0, "band_gap_eV": 1.77, "band_gap_with_spin_orbit_eV": 1.53, "magnetic_order_without_4f_moments": "none"}, "notes_on_the_results": {"notes": ["The gap with spin–orbit coupling is HSE06's, less the 0.24 eV that the coupling takes from the gap in VASP's r²SCAN on this structure. That is only an estimate, and may be too wide, since VASP's band edges weren't searched for. The least direct gap with it is estimated in the same way. The coupling can't be added in our DFT code, since our PAW files with 4f electrons in the core are only scalar-relativistic.", "The remaining notes are on the crystal's structure and ground state.", "The ground state's band edges weren't searched for again with spin–orbit coupling, so its gap with that may be too wide."]}, "run_times": {"this_property": ["Our DFT code, HSE06 single point with band energies (12 atoms, 24 k-points, bands at 3 k-points): 5.4 min on 16 vCPUs (Intel Xeon)."]}}